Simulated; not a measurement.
{"formula": "Cr2VSe4", "space_group": "C2/m", "property": "band gap", "method": {"name": "HSE06, without phonons or spin–orbit coupling", "program": "dft", "known_error": "In our tests on 44 magnetic insulators of 3d metals, HSE06 missed the measured gap, mostly an edge of absorption, by 0.7 eV on average, and was usually too wide."}, "notes": ["Whether the gap is direct is judged in the zone of the magnetic cell, which is twice as large as the crystal's primitive cell and folds its bands.", "HSE06 can open a false gap in a magnetic chalcogenide, pnictide or intermetallic compound of V, Cr, Fe, Co or Ni that is really a metal, or make a real gap far too wide: in one of our tests three times the measured one.", "The remaining notes are on the crystal's structure and ground state.", "r²SCAN can choose the wrong magnetic order, or give one to a crystal that really has none."], "caution": "The crystal's structure or ground state is in some doubt; see the notes after the results.", "values": {"band_gap_eV": 1.42, "gap_type": "direct", "least_direct_gap_eV": 1.42}, "structure": {"cell": {"a": 13.459, "b": 3.613, "c": 6.381, "beta": 117.82}, "sites": [["Cr", "4i", 0.2546, 0, 0.271], ["V", "2a", 0, 0, 0], ["Se", "4i", 0.1268, 0, 0.4579], ["Se", "4i", 0.367, 0, 0.0338]], "relaxed_in": "r²SCAN", "starting_structure": "a calculated one from the Open Quantum Materials Database"}, "ground_state": {"method": "r²SCAN", "program": "dft", "energy_above_hull_meV_per_atom": 0, "band_gap_eV": 0.56, "magnetic_order": "antiferromagnetic"}, "notes_on_the_results": {"notes": ["The remaining notes are on the crystal's structure and ground state.", "In its magnetic order, a distortion strains the crystal by up to 0.3% and shifts atoms by up to 0.03 Å, which is averaged out in the structure that is given."]}, "run_times": {"this_property": ["HSE06 single point with band energies (14 atoms, 36 k-points, bands at 11 k-points, spin-polarised): 90 s on 16 vCPUs (AMD EPYC)."]}}